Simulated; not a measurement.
{"formula": "La2RuSi3", "space_group": "Fmmm", "property": "electric field gradients and quadrupole couplings", "method": {"name": "r²SCAN", "program": "dft", "known_error": "In our tests on 74 crystals, 83 quadrupole couplings of various elements lay typically 10% from the measured ones, and within 25% four times in five, though small ones can be far off."}, "notes": ["The gradients are for atoms at rest. Vzz is the tensor's principal value of largest size. A coupling is the size of eQVzz/h, for the isotope's tabulated quadrupole moment Q (Stone, IAEA, INDC(NDS)-0833, 2021). A site's number counts its element's sites in the structure's order."], "caution": "Some of these results are doubtful; see the notes after them.", "structure": {"cell": {"a": 8.357, "b": 8.729, "c": 14.355}, "sites": [["La", "8f", 0.25, 0.25, 0.25], ["La", "8h", 0, 0.2418, 0], ["Ru", "8i", 0, 0, 0.1664], ["Si", "8i", 0, 0, 0.3322], ["Si", "16n", 0.2505, 0, 0.4156]], "relaxed_in": "r²SCAN", "starting_structure": "a calculated one from the Alexandria database"}, "values": {"sites": {"La1": {"Vzz_1e21_V_per_m2": -6.67, "asymmetry": 0.62, "Vzz_axis": "along b", "isotope": "139La", "quadrupole_coupling_size_MHz": 33.2, "highest_NQR_line_MHz": 6.83}, "La2": {"Vzz_1e21_V_per_m2": 2.77, "asymmetry": 0.8, "Vzz_axis": "along a", "isotope": "139La", "quadrupole_coupling_size_MHz": 13.8, "highest_NQR_line_MHz": 2.75}, "Ru": {"Vzz_1e21_V_per_m2": 15.6, "asymmetry": 0.16, "isotope": "101Ru", "quadrupole_coupling_size_MHz": 173, "highest_NQR_line_MHz": 51.7}, "Si1": {"Vzz_1e21_V_per_m2": -2.18, "asymmetry": 0.33}, "Si2": {"Vzz_1e21_V_per_m2": 1.99, "asymmetry": 0.76}}}, "ground_state": {"method": "r²SCAN", "program": "dft", "energy_above_hull_meV_per_atom": 86, "magnetic_order": "none"}, "notes_on_the_results": {"notes": ["At Ru, Si1 and Si2, a coarser mesh of k-points may change the gradient by up to a quarter, or by 0.04 × 10²¹ V/m² where it is small."]}, "run_times": {"this_property": ["r²SCAN single point with electric field gradients, 2 runs (12 atoms): 10 s (768 k-points) and 10 s (360 k-points) on 16 vCPUs (AMD EPYC)."]}}